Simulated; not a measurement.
{"formula": "NbTe2", "space_group": "R3m", "property": "relaxed structure and formation energy", "method": {"name": "r²SCAN+rVV10", "program": "dft", "known_error": "On layered crystals in our tests, it missed measured formation enthalpies by 0.08 eV per atom and volumes by 1.9% on average. Its competing phases and elements may have used one too. Put on one zero, their energies agreed within 0.13 meV per atom in nine of ten, but about one magnetic run in fifty ended in another state."}, "notes": ["A learned potential took the relaxation's first steps, and DFT finished it. No distortion of lower symmetry was looked for, except any that an order of spins or orbitals brings, so the crystal may be unstable against one.", "The values with spin–orbit coupling rest on a further run, with no atom moved and the spins started along c. All the others leave it out.", "The hull is built from a list of measured and predicted phases of these elements, in the same method. Most of those were relaxed by a learned potential and then loosely by DFT, which in a few left the potential's cell as it was.", "In our tests the cohesive energies of 22 transition metals missed by 0.4 eV per atom on average, and a compound carries its elements' errors in proportion.", "The states at the Fermi level are averaged over about 0.1 eV.", "A label such as Te1 counts that element's sites, in the structure's order.", "The formation energy is relative to bcc Nb and trigonal Te.", "r²SCAN+rVV10 can give a metal moments that are too large, or that the real one lacks, and can choose the wrong order."], "caution": "Some of these results are doubtful; see the notes after them.", "structure": {"cell": {"a": 3.708, "c": 20.865}, "sites": [["Nb", "3a", 0, 0, 0], ["Te", "3a", 0, 0, 0.2464], ["Te", "3a", 0, 0, 0.4208]], "relaxed_in": "r²SCAN+rVV10", "before_relaxation": {"source": "a calculated one from the Open Quantum Materials Database", "space_group": "R3m", "cell": {"a": 3.691, "c": 21.797}, "sites": [["Nb", "3a", 0, 0, 0], ["Te", "3a", 0, 0, 0.2488], ["Te", "3a", 0, 0, 0.4181]]}}, "values": {"formation_energy_eV_per_atom": -0.544, "energy_above_hull_meV_per_atom": 0, "cohesive_energy_eV_per_atom": 4.47, "band_gap_eV": 0.0, "states_at_fermi_level_per_eV_per_atom": 0.41, "unenhanced_sommerfeld_coefficient_mJ_per_K2_per_mol_of_atoms": 0.96, "density_g_per_cm3": 6.98, "volume_Å3_per_atom": 27.6, "magnetic_order": "ferromagnetic", "kind_of_order_is_decided_in_this_method": false, "net_moment_μB_per_formula_unit": 0.86, "formation_energy_with_spin_orbit_eV_per_atom": -0.539, "band_gap_with_spin_orbit_eV": 0.0, "states_at_fermi_level_with_spin_orbit_per_eV_per_atom": 0.46, "dimensions_of_bonding": 2, "is_polar": true, "nearest_neighbours_Å": {"Nb–Te": 2.81}, "neighbours": {"Nb": "6 Te at 2.81 Å [NbTe₆ trigonal prism]", "Te1": "3 Nb at 2.81 Å", "Te2": "3 Nb at 2.81 Å"}, "shortest_distances_of_other_pairs_Å": {"Nb–Nb": 3.71}, "lowest_mixture_of_other_formulas": [{"formula": "Nb5Te8", "space_group": "P312", "share_of_atoms": 0.619, "formation_energy_eV_per_atom": -0.535, "structure_is_by_analogy": true}, {"formula": "NbTe3", "space_group": "Cmcm", "share_of_atoms": 0.381, "formation_energy_eV_per_atom": -0.429, "structure_is_from": "Alexandria"}], "energy_above_that_mixture_meV_per_atom": -50}, "measured": ["Measured on NbTe2 (C2/m): Sommerfeld coefficient 1 mJ/(K²·mol of atoms).", "Measured on NbTe2 (C2/m): band gap 0 eV (a metal, no gap).", "Measured on NbTe2 (hexagonal): density 7.6 g/cm³ (298 K).", "Measured on NbTe2 (C2/m): density 7.62 g/cm³.", "Measured on NbTe2 (C2/m): density 7.6 g/cm³.", "Measured on NbTe2 (C2/m): volume 26.20 Å³/atom (diffraction)."], "notes_on_the_results": {"notes": ["Through its 6 Te, Nb shares edges with 6 Nb.", "The strongest bonds, judged by their lengths, form layers, and the shortest contact between those is Te–Te at 3.95 Å.", "Another structure of this formula, a measured one (COD 2310357) in space group C2/m, lies 3 meV per atom below the crystal, which counts as a tie, and its volume is about 4% smaller.", "The relaxed crystal is itself among the listed phases, one built by analogy with a form of NbSe₂.", "The magnetic order is undecided, since the lowest states are too close to rank with confidence."]}, "run_times": {"relaxation_and_ground_state": ["The learned potential PET-MAD, first guess at the structure, which DFT may not use (3 atoms): 18 s on 4 vCPUs (AMD EPYC).", "r²SCAN+rVV10 single point, 7 runs: from 7 s (3 atoms, 108 k-points, spin-polarised) to 24 s (3 atoms, 1,600 k-points, spin-polarised, light settings) on 4 vCPUs, summing to 1.8 min.", "r²SCAN+rVV10 single point, 5 runs (spin-polarised, light settings): from 12 s (6 atoms, 392 k-points) to 32 s (12 atoms, 400 k-points) on 16 vCPUs (AMD EPYC), summing to 1.7 min.", "r²SCAN+rVV10 relaxation, 6 runs (spin-polarised): from 7 s (3 atoms, 500 k-points, 6 steps) to 89 s (12 atoms, 784 k-points, 4 steps) on 16 vCPUs (AMD EPYC), summing to 3.5 min.", "r²SCAN+rVV10 single point with band energies (3 atoms, 3,136 k-points, bands at 300 k-points, spin-polarised): 20 s on 16 vCPUs (AMD EPYC).", "r²SCAN+rVV10 single point with density of states (3 atoms, 2,048 k-points, spin-polarised): 16 s on 16 vCPUs (AMD EPYC).", "r²SCAN+rVV10+SOC single point with density of states (3 atoms, 2,048 k-points): 83 s on 16 vCPUs (AMD EPYC).", "Together these used 2.0 vCPU-hours."]}}